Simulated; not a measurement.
{"fragment": "Al(CH3CH(CH2)CH3)Cp", "formula": "AlC9H14", "abbreviations": {"CH3CH(CH2)CH3": "isobutyl, C4H9", "Cp": "cyclopentadienyl, C5H5"}, "face": "θ-CuAl₂(001)", "about": "Part of a network of reactions for the thermal atomic layer deposition of CuAl2 on itself. The slab was cut from the crystal at rev-vdW-DF2's lattice (a = 6.044, c = 4.870 Å), and is 7.1 Å thick, with its lowest 55% of atoms held and Al outermost. In rev-vdW-DF2 it had the lowest surface energy of 29 endings of 9 low-index faces that aren't polar, each in its smallest cell, at chemical potentials midway between those of the film's equilibria with its two neighbouring solids. In rev-vdW-DF2's tests of this slab with Cl, CO and an adatom, a finer k-mesh than the energies' moved an energy of adsorption by up to 0.07 eV (5.8%), a wider cell (where the site was the same) by 0.02 eV (1.8%), and more held layers by 0.10 eV (8.0%), where the percentages are of those energies' mean size. The film is taken to be this form of the crystal, though it may grow in another, or be amorphous.", "method": "Plane-wave PAW DFT. rev-vdW-DF2 made the structures and vibrations, from starts that learned potentials proposed, and r²SCAN+rVV10, optB88-vdW and RPBE are single points on those structures. optB88-vdW is close kin to rev-vdW-DF2, so their agreement shows little, and RPBE has no dispersion, so it binds large fragments too weakly. A star marks what is adsorbed. Each fragment is alone in its cell on a clean face, where a film that grows is crowded and rough. Energies are electronic, with no zero-point energy unless they say so. The slab is Al80Cu30, with its lowest 60 atoms held, in a cell of 1.83 nm² by 25 Å, with a dipole correction. Its k-mesh is 2×2 shifted for structures and 3×3 for energies, which are extrapolated from a Gaussian smearing of 0.2 eV. Each energy had a search for lower electronic states. rev-vdW-DF2's also tested for a magnet, and the other methods have spin only where it found one. Free molecules and solids were relaxed in rev-vdW-DF2 too, in cells and meshes of their own, and each method has one cutoff for them and the slab. Atoms count as bonded within 1.22 times the sum of their covalent radii plus 0.1 Å, and hollows of different stacking aren't told apart. Wavenumbers are with the slab held still, so by the reduced mass the stretch of a bond to one of its atoms is too low, by up to about half where that atom is much the lighter.", "search": "The learned potential PET-MAD relaxed 112 starts, which were made by docking it at random sites. It then tried 96 changes to the lowest. Another learned potential relaxed 144 more starts. DFT relaxed 4 of the proposed structures.", "known_errors": ["Against 9 binding energies of H, O and small molecules on Ru, Rh and Ir, derived from measurements, the mean absolute error was 0.33 eV (29% of the mean size) in rev-vdW-DF2, 0.49 (43%) in r²SCAN+rVV10, 0.33 (29%) in optB88-vdW and 0.29 (25%) in RPBE. In rev-vdW-DF2, all of them were too strong. RPBE's error is mostly that of NH₃ and two alkanes, which it binds too weakly or not at all. In rev-vdW-DF2, 7 differences between them of over 0.2 eV (0.61 on average) were 25% off, and 100% had the right sign. So rev-vdW-DF2 missed our pass mark (0.2 eV and 25%, with differences under 50% off and 85% right in sign). Trends between faces are barely tested. No measured case had a halogen, a precursor or a large ligand, or was on Mo or a compound.", "In all 26 whole reactions that were checked against tabulated enthalpies (of metal halides, carbonyls and RuO₄), all four methods put the way from the gaseous precursor to the film too far uphill, by a mean 1.6 to 1.9 eV a molecule (47% to 57% of the mean size). Their spread doesn't show this error, and how it's shared among the steps is unknown.", "A random 75 early fragments were searched again, about three times as hard and from another seed. In rev-vdW-DF2 that found a state over 0.1 eV lower (3% of a mean formation energy) in 6 of them, by at most 0.8 eV. The larger ones among them had had about 50 to 65 starts on PET-MAD, where later ones have 112."], "first_starts_that_became_something_else_on_PET-MAD": {"Al(Cp)* + CH3CH(CH2)CH3*": 4}, "formation_energy_eV": {"reaction": "Al(solid) + 9 CH4(g) → Al(CH3CH(CH2)CH3)(Cp)* + 11 H2(g)", "rev-vdW-DF2": 7.39, "r²SCAN+rVV10": 8.44, "optB88-vdW": 7.12, "RPBE": 9.81, "range": "2.69 eV, 33% of their mean size (1.32 eV without RPBE)", "signs": "agree"}, "in_rev-vdW-DF2": {"bonded": "Al to 2 Al; C to 1 Al (×3)", "bonds_to_the_slab_Å": {"Al1–Al(s)": [2.59, 2.6], "C15–Al(s)": [2.02], "C21–Al(s)": [2.06], "C23–Al(s)": [2.06]}, "own_bonds_Å": {"Al1–C2": 2.0, "C2–C5": 1.54, "C5–C7": 1.53, "C5–C11": 1.53, "C15–C17": 1.49, "C17–C19": 1.38, "C19–C21": 1.48, "C15–C23": 1.56, "C21–C23": 1.55}, "bader_charge_e": "not given, as its basins were doubtful", "work_function_eV": {"clean": 4.06, "with_it": 3.94}, "largest_move_of_a_slab_atom_Å": 0.63, "poses_and_their_eV_above_it_on_the_structures_mesh": [["Al to 2 Al; C to 1 Al (×3)", 0.0], ["Al to 2 Al; C to 1 Al (×3)", 0.02], ["Al to 2 Al and 1 Cu; C to 1 Al (×3)", 0.04]], "structure_Å": "Al1 0.00 0.00 2.09; C2 -0.47 0.88 3.82; H3 0.38 1.53 4.10; H4 -0.58 0.14 4.64; C5 -1.76 1.71 3.71; H6 -1.73 2.28 2.75; C7 -1.87 2.75 4.83; H8 -2.78 3.36 4.73; H9 -1.00 3.43 4.83; H10 -1.91 2.26 5.82; C11 -3.00 0.82 3.68; H12 -2.95 0.09 2.85; H13 -3.10 0.25 4.62; H14 -3.92 1.41 3.55; C15 1.26 -3.38 2.08; H16 0.85 -4.34 2.45; C17 0.98 -2.22 2.96; H18 0.08 -2.13 3.57; C19 2.06 -1.36 2.98; H20 2.15 -0.48 3.61; C21 3.15 -1.87 2.11; H22 4.16 -1.69 2.51; C23 2.81 -3.37 1.88; H24 3.28 -3.99 2.67; Al(s) 1.21 1.32 0.20; Al(s) -1.46 -0.99 0.20; Al(s) 0.46 -3.11 0.24; Al(s) 3.16 -0.93 0.28; Al(s) 3.58 -4.06 0.10"}, "run_times": ["a search for a fragment's poses with the learned potential PET-MAD (134 atoms): 1,124 s on 16 vCPUs (AMD EPYC).", "relaxations with a learned potential, and not DFT (134 atoms): 34 s on one shared H100.", "rev-vdW-DF2 relaxation of a slab, 5 runs (110 to 134 atoms): 31 to 1,585 s each on 16 vCPUs (AMD EPYC, Intel Xeon).", "rev-vdW-DF2 single point on a slab, with a search for lower electronic states, 3 runs (110 to 134 atoms): 31 to 241 s each on 16 vCPUs (AMD EPYC).", "r²SCAN+rVV10 single point on a slab, with a search for lower electronic states, 2 runs (110 to 134 atoms): 165 to 880 s each on 16 vCPUs (AMD EPYC, Intel Xeon).", "optB88-vdW single point on a slab, with a search for lower electronic states, 2 runs (110 to 134 atoms): 66 to 115 s each on 16 vCPUs (AMD EPYC, Intel Xeon).", "RPBE single point on a slab, with a search for lower electronic states, 2 runs (110 to 134 atoms): 41 to 58 s each on 16 vCPUs (AMD EPYC).", "rev-vdW-DF2 force constants of an adsorbate by finite differences in the DFT code, 4 runs (134 atoms): 713 to 2,492 s each on 16 vCPUs (AMD EPYC, Intel Xeon)."]}